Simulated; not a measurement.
{"formula": "SmAuIn", "space_group": "P-62m", "property": "optical response and colour of a metal", "method": {"name": "r²SCAN", "program": "our DFT code", "known_error": "In our tests on 21 metals, its reflectance near 633 nm missed the measured one by 4 percentage points in the median, but by 19 to 28 in copper, TiN and AuAl₂, and in an earlier test by 38 in VN."}, "notes": ["The spectrum is that of independent particles, without local fields or spin–orbit coupling. The free electrons' damping isn't calculated, but taken as 0.1 eV. The transitions between bands are smeared by 0.1 eV, and their lifetimes, which would smooth peaks and dips, are left out.", "A reflectance is a flat surface's at normal incidence, and the colour is that of its mirror reflection in daylight. They and ε are means over polarisations. The film is free-standing and has that mean ε, and the sunlight is AM1.5G. The sphere is far smaller than the wavelength, and a value for a range is a mean over photon energy. The dip is the lowest clear local minimum from 390 to 750 nm, and its place is only rough.", "r²SCAN puts the filled d bands of Au too high, so any transitions from them begin too low, in a true metal by some tenths of an eV. The 4f electrons of Sm are held in the core, so every transition from or to them is missing.", "The lowest plasmon is taken as the first energy at which ε₁ rises through zero with an ε₂ under 2, or under 5 if that zero is sharp. The strongest peak of energy loss can lie far higher. Over 8 eV ε₁ often grazes zero, so the plasmon can be many eV wide, and another zero could have counted. Its energy hasn't been tested against measurement.", "The remaining notes are on the crystal's structure and ground state.", "Sm is calculated as trivalent, with its 4f electrons held in the core, so their moment and levels are left out. Its PAW file is pslibrary's, regenerated with an added f projector that was set by agreement with VASP.", "The ground state's values with spin–orbit coupling are our DFT code's without it, plus the changes that VASP finds in r²SCAN, since our DFT code can't add it with our PAW files that hold 4f electrons in the core."], "caution": "The crystal's structure or ground state is in some doubt; see the notes after the results.", "values": {"unscreened_plasma_energy_of_free_electrons_eV": 3.31, "least_unscreened_plasma_energy_over_polarisations_eV": 2.1, "polarisation_of_plasmon_and_onset": "along c", "lowest_plasmon_eV": 12.52, "interband_onset_eV": null, "reflectance_percent": {"450 nm": 50, "550 nm": 52, "633 nm": 55, "650 nm": 54}, "permittivity_at_633_nm": {"ε1": 2.9, "ε2": 22}, "dip_in_reflectance": {"wavelength_nm": 510, "reflectance_percent": 48}, "interband_ε2": {"0.5 eV": 11, "0.75 eV": 23, "1 eV": 34, "1.25 eV": 40, "1.5 eV": 33, "2 eV": 22, "3 eV": 20, "5 eV": 6.3}, "colour_CIELAB": {"L*": 78, "a*": 4, "b*": 3, "C*": 5}, "sunlight_absorbed_by_an_opaque_piece_percent": 43, "daylight_through_a_10_nm_film_percent": 24, "width_of_hyperbolic_range_eV": 0.2, "absorption_of_a_small_sphere_in_water_um2_per_um3": {"400 to 700 nm": 14, "700 to 1350 nm": 4.3}, "mean_interband_ε2_from_800_to_2500_nm": 30}, "structure": {"cell": {"a": 7.743, "c": 4.096}, "sites": [["Sm", "3f", 0.408, 0, 0], ["Au", "1a", 0, 0, 0], ["Au", "2d", "1/3", "2/3", 0.5], ["In", "3g", 0.745, 0, 0.5]], "relaxed_in": "r²SCAN", "starting_structure": "a measured one from the Crystallography Open Database"}, "ground_state": {"method": "r²SCAN", "program": "our DFT code", "energy_above_hull_meV_per_atom": 0, "magnetic_order_without_4f_moments": "none"}, "notes_on_the_results": {"notes": ["The free electrons' plasma energy is 3.31 eV (2.1 across c and 4.9 along c). The plasmon is given for light polarised along c, where the crystal conducts best. That polarisation's ε₁ first rises through zero at 0.98 eV, but with an ε₂ of 25 that is too damped to count as a plasmon. The lowest zero that is sharp, or has little loss, is the plasmon at 12.52 eV.", "Up to 8 eV, the mean ε₂ of the transitions between bands has a local peak of 41 at 1.2 eV. For light polarised along c, the ε₂ of the transitions between bands is already over 1 at 0.3 eV, the lowest energy that is looked at, so no onset is given. A clear window, in which it stays under 1 just above the plasmon, is looked for only where the plasmon lies under 5 eV.", "At 633 nm, by axis, ε is 6.8 + 24i across c and −4.9 + 16i along c. Depending on the polarisation, it reflects 53% across c and 57% along c, a contrast of 3 points by the unrounded values.", "The absorption of a small sphere of it in water has no strong, clear peak between 0.5 and 5 eV, but rises to 81 μm² per μm³ by 5 eV. The sphere's plasmon needs ε₁ near −3.5 and a small ε₂.", "From 0.48 eV to 0.68 eV the crystal is hyperbolic: ε₁ is negative for one polarisation and positive for another, and in both larger in size than ε₂. The loss matters least at 0.57 eV, where ε is 29 + 12i across c and −47 + 20i along c. Its lower end is set by the positive ε₁, and just beyond it ε is 16 + 18i across c. Its upper end is set by the negative ε₁, and just beyond it ε is −18 + 19i along c.", "The remaining notes are on the crystal's structure and ground state.", "Learned potentials relaxed some other structures of this formula and put them higher, and DFT didn't calculate them, so one may still be lower."]}, "run_times": {"this_property": ["Our DFT code, r²SCAN single point with independent-particle optics (9 atoms, 396 k-points, 75 empty bands): 45 min on 4 vCPUs (AMD EPYC)."]}}